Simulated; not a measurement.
{"formula": "BaPt6Ga12", "space_group": "R-3m", "property": "electric field gradients and quadrupole couplings", "method": {"name": "r²SCAN", "program": "dft", "known_error": "These runs use's own PAW data, which differ from the ground state's."}, "notes": ["The gradients are for atoms at rest. Vzz is the tensor's principal value of largest size. A coupling is the size of eQVzz/h, for the isotope's tabulated quadrupole moment Q (Stone, IAEA, INDC(NDS)-0833, 2021). A site's number counts its element's sites in the structure's order.", "Spin–orbit coupling is left out, which can move the gradients at and beside Pt. In our tests it moved some heavy elements' by next to nothing, and Bi's in Bi₂Se₃ by over half.", "We haven't compared a gradient at Pt with measurement, so the known error doesn't cover it."], "caution": "Some of these results are doubtful; see the notes after them.", "values": {"sites": {"Ba": {"Vzz_1e21_V_per_m2": 0.87, "asymmetry": 0.0, "isotope": "137Ba", "quadrupole_coupling_size_MHz": 4.99, "highest_NQR_line_MHz": 2.49}, "Pt": {"Vzz_1e21_V_per_m2": -4.02, "asymmetry": 0.16, "Vzz_axis": "along c"}, "Ga1": {"Vzz_1e21_V_per_m2": -5.66, "asymmetry": 0.79, "isotope": "69Ga", "quadrupole_coupling_size_MHz": 23.4, "highest_NQR_line_MHz": 12.9}, "Ga2": {"Vzz_1e21_V_per_m2": 5.79, "asymmetry": 0.15, "isotope": "69Ga", "quadrupole_coupling_size_MHz": 23.9, "highest_NQR_line_MHz": 12.0}}}, "structure": {"cell": {"a": 11.396, "c": 8.876}, "sites": [["Ba", "3a", 0, 0, 0], ["Pt", "18h", 0.1432, 0.8568, 0.5765], ["Ga", "18g", 0.3876, 0, 0.5], ["Ga", "18h", 0.0862, 0.9138, 0.321]], "relaxed_in": "r²SCAN", "starting_structure": "a calculated one from the Alexandria database"}, "ground_state": {"method": "r²SCAN", "program": "dft", "energy_above_hull_meV_per_atom": 39, "magnetic_order": "none"}, "notes_on_the_results": {"notes": ["By Löwdin's projections in the DFT code, Pt's d orbitals hold 8.96 electrons, and dxy + dx²−y² − (dxz + dyz)/2 − dz² is +0.02, with z along the axis of Vzz. These counts move charge from anions to cations, so they compare only between sites with like neighbours, and to about 0.03 electron. A positive imbalance makes Vzz more positive, but uneven p orbitals, which aren't counted, often outweigh it.", "The gradient at Pt is what is left of large parts that cancel.", "At Ba, Ga1 and Ga2, a coarser mesh of k-points may change the gradient by up to a quarter, or by 0.04 × 10²¹ V/m² where it is small."]}, "run_times": {"this_property": ["r²SCAN single point with electric field gradients (19 atoms, 9×9×9 k-mesh): 67 s on 4 vCPUs (Intel Xeon).", "r²SCAN single point with electric field gradients on a coarser k-mesh as a check (19 atoms, 7×7×7 k-mesh): 74 s on 4 vCPUs (Intel Xeon).", "r²SCAN single point (19 atoms, 7×7×7 k-mesh): 14 s on 16 vCPUs (AMD EPYC).", "Together these used 13 vCPU-minutes."]}}